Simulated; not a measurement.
{"fragment": "SiH4", "formula": "SiH4", "covered_by": "dmap*, 3 in the cell, or 1.9 a nm²", "abbreviations": {"dmap": "1-dimethylamino-2-propoxide, C5H12NO"}, "face": "NiSi(111)", "about": "Part of a network of reactions for the thermal atomic layer deposition of NiSi on itself. The slab was cut from the crystal at rev-vdW-DF2's lattice (a = 5.156, b = 3.364, c = 5.600 Å), and is 8.2 Å thick, with its lowest 57% of atoms held and Ni and Si outermost. In rev-vdW-DF2 it had the lowest surface energy, by only 1 to 3%, of 39 endings of 9 low-index faces that aren't polar, each in its smallest cell, at chemical potentials midway between those of the film's equilibria with its two neighbouring solids. In rev-vdW-DF2's tests of this slab with Cl, CO and an adatom, a finer k-mesh than the energies' moved an energy of adsorption by up to 0.01 eV (0.8%), a wider cell (where the site was the same) by 0.009 eV (0.7%), and more held layers by 0.03 eV (2.3%), where the percentages are of those energies' mean size.", "method": "Plane-wave PAW DFT in our DFT code. rev-vdW-DF2 made the structures and vibrations, from starts that learned potentials proposed, and r²SCAN+rVV10, optB88-vdW and RPBE are single points on those structures. optB88-vdW is close kin to rev-vdW-DF2, so their agreement shows little. RPBE has no dispersion, so it binds large fragments too weakly, to the slab and to each other. A star marks what is adsorbed. Energies are electronic, with no zero-point energy unless they say so. PET-MAD ran with D3 dispersion. The slab is Ni56Si64, with its lowest 68 atoms held, in a cell of 1.54 nm² by 27.5 Å, with a dipole correction. Its k-mesh is 2×2 shifted for structures and 3×3 shifted for energies, which are extrapolated from a Gaussian smearing of 0.2 eV. Each energy had a search for lower electronic states. rev-vdW-DF2's also tested for a magnet, and the other methods have spin only where it found one. In a bond or a structure the slab's atoms are marked (s) and the layer's (l), and z is from the slab's highest atom under the layer alone. Atoms count as bonded within 1.22 times the sum of their covalent radii plus 0.1 Å, and hollows of different stacking aren't told apart. Wavenumbers are with the slab held still, so by the reduced mass the stretch of a bond to one of its atoms is too low, by up to about half where that atom is much the lighter. The layer is held still too, so the stretch of a heavy atom's bond to one of its light atoms can be several times too low. The layer's copies are spectators, and whatever the equation names is added to them. Every structure has that same count, which stay whole on the slab but are arranged anew, and its energy is taken against the layer alone, as its own search arranged it, which needn't be the lowest way. What is added can squeeze the spectators into the rest of a small cell, which can cost more than on a wide face at this coverage. Only a metal atom that is added, bare or in a complex, may bond to spectators, and not if one of its ligands is their like. Any other bond to one counts as another species, and so as another step. Whether such a layer would form, or last at a process's temperature, isn't tested here.", "the_layer_alone_in_rev-vdW-DF2": {"copies_by_their_bonds": {"N to 1 Si; O to 1 Si": 3}}, "known_errors": ["Against 9 binding energies of H, O and small molecules on Ru, Rh and Ir, derived from measurements, the mean absolute error was 0.33 eV (29% of the mean size) in rev-vdW-DF2, 0.49 (43%) in r²SCAN+rVV10, 0.33 (29%) in optB88-vdW and 0.29 (25%) in RPBE. In rev-vdW-DF2, all of them were too strong. RPBE's error is mostly that of NH₃ and two alkanes, which it binds too weakly or not at all. In rev-vdW-DF2, 7 differences between them of over 0.2 eV (0.61 on average) were 25% off, and 100% had the right sign. So rev-vdW-DF2 missed our pass mark (0.2 eV and 25%, with differences under 50% off and 85% right in sign). Trends between faces are barely tested. No measured case had a halogen, a precursor or a large ligand, or was on Mo or a compound.", "That check is of clean faces. Among spectators only two values were checked, water's binding among O on Ru and CO's barrier to burning among O on Rh (with 0.44 of a layer, against the measured 0.5), and the mean absolute error was 0.18 eV (20% of the mean size) in rev-vdW-DF2, 0.33 (37%) in r²SCAN+rVV10, 0.18 (21%) in optB88-vdW and 0.27 (30%) in RPBE. These are too few for a pass.", "A lower arrangement may exist. A fragment that is no step's reactant has seldom had such a start.", "Of 161 random states and tops on covered faces, a search twice as long from another seed found one lower by over 0.1 eV for 29 (18%), by 1.12 eV at most, and only a higher one for 25. It found one for 1 of the 2 that had none.", "In 14 random cases with no spin in the narrower cells, VASP's r²SCAN+rVV10 gave the saddles' heights over their two ends within 0.008 eV of this program's on average (1.0% of their mean size), and 0.04 eV at worst."], "search": "The learned potential PET-MAD relaxed 56 starts, and then 72 changes to the lowest. The starts brought the free molecule down onto the layer or into a hole in it, or took its poses from the clean face, so a lower form may lie behind a barrier. Some were set aside, as it broke up (2 starts). Another learned potential relaxed the lowest again. DFT relaxed 4 of the proposed structures.", "reaction": "SiH4(g) → SiH4*", "its_energy_eV": {"covered": {"rev-vdW-DF2": -0.41, "r²SCAN+rVV10": -0.48, "optB88-vdW": -0.4, "RPBE": 0.09, "range": "0.57 eV, 165% of their mean size (0.08 eV without RPBE)", "signs": "differ, but only by RPBE's"}, "clean": {"rev-vdW-DF2": -0.27, "r²SCAN+rVV10": -0.28, "optB88-vdW": -0.31, "RPBE": 0.13}}, "rise_from_the_clean_face_eV": {"rev-vdW-DF2": -0.14, "r²SCAN+rVV10": -0.2, "optB88-vdW": -0.1, "RPBE": -0.05, "range": "0.15 eV, 122% of their mean size (0.10 eV without RPBE)", "signs": "agree"}, "in_rev-vdW-DF2": {"bonded": "Si to 1 Ni and 1 Si; H to 1 Ni", "bonded_on_the_clean_face": "no bond to the slab", "bonds_to_the_slab_Å": {"Si1–Ni(s)": [2.31], "Si1–Si(s)": [2.79], "H4–Ni(s)": [1.52]}, "own_bonds_Å": {"Si1–H2": 1.5, "Si1–H3": 1.55, "Si1–H4": 1.9, "Si1–H5": 1.51}, "bader_charge_e": -0.07, "bader_charges_e": {"Si1": 2.1, "H2": -0.64, "H3": -0.61, "H4": -0.26, "H5": -0.66}, "work_function_eV": {"the_layer_alone": 2.56, "with_it": 3.1}, "wavenumbers_cm-1": "79 123 249 283 426 472 580 713 877 892 900 1716 1805 2065 2112", "to_the_nearest_spectators_Å": ["H5–H(l) 2.11", "H4–O(l) 2.47", "Si1–O(l) 3.88"], "structure_Å": "Si1 0.00 0.00 1.72; H2 1.12 0.71 2.42; H3 0.59 -1.41 1.46; H4 -0.98 1.57 1.31; H5 -1.06 -0.24 2.76; Si(s) -1.19 -1.07 -0.57; Ni(s) -0.74 1.16 -0.13; H(l) -2.20 -1.90 3.39; O(l) 0.28 3.67 1.61; O(l) 3.85 -0.35 1.38"}, "notes": ["Some of the clean face's values are from a cell of another width.", "SiH4* is bound differently on the clean face (no bond to the slab), so the two faces' values are of unlike states."], "doubts": ["Some of these results are doubtful; see the notes after them."], "notes_on_the_results": {"doubts": ["In rev-vdW-DF2 1 of 4 starts of SiH4* didn't stay as they were. The lowest of those became SiH3* + H*, 0.44 eV below the given state, which may be short-lived."]}, "run_times": ["a search for a fragment's layers with the learned potential PET-MAD (272 atoms): 9,160 s on 16 vCPUs (AMD EPYC).", "anneals by molecular dynamics, and relaxations with a learned potential, and not DFT (177 atoms): 153 s on one shared H100.", "relaxations with a learned potential, and not DFT, 2 runs (177 to 182 atoms): 2 to 3 s each on one shared H100.", "rev-vdW-DF2 relaxation of a slab in our DFT code, 8 runs (177 to 182 atoms): 172 to 444 s each on 16 vCPUs (AMD EPYC, Intel Xeon).", "rev-vdW-DF2 single point on a slab in our DFT code, with a search for lower electronic states, 6 runs (177 to 182 atoms): 72 to 1,631 s each on 16 vCPUs (AMD EPYC, Intel Xeon).", "a search for a fragment's poses with the learned potential PET-MAD (125 atoms): 537 s on 16 vCPUs (Intel Xeon).", "a search for a fragment's poses among spectators with the learned potential PET-MAD (182 atoms): 1,825 s on 16 vCPUs (Intel Xeon).", "r²SCAN+rVV10 single point on a slab in our DFT code, with a search for lower electronic states, 4 runs (177 to 182 atoms): 434 to 1,168 s each on 16 vCPUs (AMD EPYC, Intel Xeon).", "optB88-vdW single point on a slab in our DFT code, with a search for lower electronic states, 4 runs (177 to 182 atoms): 128 to 335 s each on 16 vCPUs (AMD EPYC, Intel Xeon).", "RPBE single point on a slab in our DFT code, with a search for lower electronic states, 4 runs (177 to 182 atoms): 108 to 374 s each on 16 vCPUs (AMD EPYC, Intel Xeon).", "rev-vdW-DF2 force constants of an adsorbate by finite differences in our DFT code (182 atoms): 1,642 s on 16 vCPUs (Intel Xeon).", "rev-vdW-DF2 relaxation with a molecule's height held in our DFT code, with the learned potential PET-MAD choosing the steps, 2 runs (182 atoms): 176 to 592 s each on 16 vCPUs (Intel Xeon)."]}